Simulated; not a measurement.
{"material": "amorphous Si₆₉N₂₄H₇ at 2.191 g/cm³", "family": "covalent amorphous films", "design": {"base": "Si", "second": "N", "second_percent": 24, "third": "H", "third_percent": 7, "fourth": null, "fourth_percent": 0, "packing": 87}, "nominal_atomic_percent": {"H": 7.0, "N": 24.0, "Si": 69.0}, "method": "One cell of this glass, which learned potentials quenched from the melt and DFT then relaxed. One cell's values scatter about the glass's. Springs hindered gas molecules from forming while it was hot, and where there is Si they also hinder any O from bonding to C or H. The density is an input. So fast a quench leaves far more dangling bonds than a real film has, and the composition may really crystallise or unmix. VASP then calculated the cells in r²SCAN+rVV10 at one k-point, without spin. A cell counts as relaxed if no force is over 0.15 eV/Å. A learned potential proposes how the ions follow a strain or a field, and directions in which it slides are pinned. That can leave one cell's modulus a fifth too high. The moduli are Voigt's averages, an upper bound. Neighbours are counted within 0.4 Å of the sum of their covalent radii but not across four-membered rings, and their means are over the atoms other than hydrogen. The mean bond length averages each kind of bond's median, and leaves out bonds to hydrogen. The formation energy is from the elements' crystals and molecules, whose runs had their own cutoff and k-meshes, with no correction. The electrons' responses are plain r²SCAN's. The spectrum is of independent electrons on a finer mesh, with the empty bands raised by HSE06's shift. The index is at 633 nm, from ε∞ in a finite field, with that spectrum's dispersion. A defect's absorption can pull a cell's index below √ε∞.", "check_against_measurements": {"summary": "Against measurements on deposited films, at their measured densities, this method's mean error, and its root-mean-square error in a change, were: Young's modulus 15% high and 31% (9 cases, and 4 with no value); index 31% high and 76% (10 cases, and 7 with no value); dielectric constant κ 4% low and 23% (13 cases, and 1 with no value). Over amorphous materials of all sorts, they were 1% high and 2% for 50 bond lengths, and 1% high and 13% for 53 coordination numbers. The index did no better than predicting no change. No formation energy or thermal conductivity was compared.", "properties": {"Young's modulus": {"bar": "missed, with an error in a change of 31%, against a bar of 22% and 143% for predicting no change", "least_change_taken_as_resolved": "37%"}, "dielectric constant κ": {"bar": "missed, with an error in a change of 23%, against a bar of 15% and 40% for predicting no change", "least_change_taken_as_resolved": "27%"}, "mean bond length": {"bar": "missed, with an error in a change of 2.7% among films, against a bar of 2% and 22% for predicting no change", "least_change_taken_as_resolved": "4%"}, "mean coordination number": {"bar": "missed, with an error in a change of 13% (15% among films), against a bar of 10% and 69% for predicting no change", "least_change_taken_as_resolved": "17%"}}, "failed": {"refractive index": "an error in a change of 76%, against a bar of 3.5% and 18% for predicting no change"}}, "atoms_in_the_cell": {"H": 7, "N": 25, "Si": 72}, "density_g_per_cm3": 2.191, "youngs_modulus_gpa": 111.244, "mean_coordination": 3.68, "mean_bond_length_angstrom": 2.116, "formation_energy_ev_per_atom": -0.23, "pressure_gpa": -2.648, "static_dielectric_constant": 11.078, "refractive_index": 3.366, "bulk_modulus_gpa": 63.104, "shear_modulus_gpa": 46.114, "electronic_dielectric_constant": 8.941, "hse06_gap_between_levels_at_gamma_ev": 1.33, "failures": [], "structure_from_the_learned_potential": {"cubic_cell_side_angstrom": 12.172, "positions_angstrom": {"H": [[7.587, 2.234, 9.214], [7.315, 6.745, 11.797], [10.211, 2.195, 4.575], [8.072, 4.469, 11.692], [8.891, 12.023, 6.865], [3.376, 9.359, 10.019], [9.058, 1.22, 1.486]], "N": [[8.443, 9.448, 11.525], [11.353, 0.014, 5.483], [10.303, 6.584, 6.742], [12.098, 2.434, 6.906], [1.388, 0.511, 7.325], [10.766, 8.575, 0.583], [10.962, 10.285, 10.465], [9.866, 9.557, 6.936], [1.083, 8.937, 11.28], [5.887, 6.503, 3.553], [11.306, 0.589, 2.786], [1.213, 10.302, 6.16], [9.768, 8.012, 9.243], [1.305, 10.693, 9.094], [8.538, 10.668, 9.068], [9.786, 10.815, 1.725], [0.071, 10.95, 0.669], [1.42, 1.148, 1.117], [0.112, 8.136, 7.706], [3.717, 10.824, 7.452], [0.273, 0.569, 10.692], [11.008, 11.984, 8.257], [0.408, 10.457, 3.355], [2.524, 11.231, 11.666], [8.804, 0.08, 3.872]], "Si": [[1.082, 12.127, 12.12], [3.014, 6.077, 5.306], [2.984, 6.242, 1.744], [11.317, 7.015, 1.216], [2.002, 1.049, 4.361], [0.585, 2.283, 10.312], [6.552, 11.477, 1.226], [11.839, 0.696, 7.021], [6.156, 6.143, 7.386], [2.154, 10.045, 10.452], [8.668, 12.109, 2.108], [3.617, 4.829, 10.28], [3.125, 7.6, 7.05], [4.264, 7.047, 3.607], [9.42, 9.559, 10.091], [6.295, 10.098, 3.143], [0.817, 6.974, 4.643], [6.76, 10.391, 9.051], [8.353, 9.371, 5.99], [4.496, 0.321, 1.767], [6.444, 8.664, 7.301], [7.586, 11.329, 4.753], [3.375, 10.522, 0.907], [3.001, 2.555, 10.736], [10.549, 8.098, 7.656], [6.34, 2.86, 8.659], [7.69, 5.646, 10.858], [10.699, 6.532, 4.974], [11.64, 5.918, 11.329], [8.864, 7.828, 4.376], [2.954, 2.027, 0.887], [3.195, 3.36, 7.567], [5.051, 11.911, 7.875], [7.868, 4.768, 6.365], [1.987, 11.103, 7.541], [2.023, 4.137, 1.531], [7.443, 5.919, 4.232], [4.626, 4.594, 6.249], [5.885, 5.029, 9.429], [6.367, 2.941, 6.289], [1.656, 2.027, 6.467], [5.001, 8.451, 0.282], [11.946, 3.775, 2.175], [0.529, 1.61, 2.568], [8.007, 4.708, 2.304], [4.341, 1.742, 8.973], [0.228, 3.852, 12.055], [1.347, 7.294, 10.815], [4.047, 9.697, 4.08], [1.707, 4.838, 8.644], [0.639, 11.341, 4.86], [10.278, 5.412, 2.786], [9.943, 5.146, 7.723], [11.444, 11.16, 2.157], [7.85, 8.479, 2.437], [9.709, 6.33, 9.817], [10.361, 0.767, 4.253], [5.897, 0.599, 5.725], [4.163, 0.115, 4.1], [11.799, 9.614, 11.847], [6.72, 9.929, 11.47], [1.093, 8.586, 6.319], [11.945, 11.455, 9.606], [9.264, 9.371, 0.908], [3.461, 6.73, 11.692], [1.378, 7.182, 8.498], [11.901, 3.499, 8.299], [1.904, 9.688, 2.682], [6.504, 6.712, 1.864], [9.592, 11.086, 7.751], [4.339, 9.455, 6.489], [1.157, 7.488, 2.394]]}}, "structure_relaxed_by_dft": {"cubic_cell_side_angstrom": 12.172, "positions_angstrom": {"H": [[7.584, 2.295, 9.227], [7.262, 6.828, 11.691], [10.214, 2.177, 4.608], [8.0, 4.52, 11.68], [8.884, 12.054, 6.854], [3.405, 9.346, 10.023], [9.095, 1.23, 1.511]], "N": [[8.453, 9.465, 11.529], [11.39, 12.171, 5.488], [10.304, 6.595, 6.714], [12.105, 2.429, 6.906], [1.406, 0.508, 7.32], [10.758, 8.562, 0.595], [10.967, 10.273, 10.47], [9.857, 9.566, 6.904], [1.088, 8.939, 11.282], [5.897, 6.442, 3.563], [11.318, 0.563, 2.805], [1.269, 10.292, 6.161], [9.766, 8.021, 9.225], [1.32, 10.697, 9.104], [8.544, 10.667, 9.052], [9.803, 10.807, 1.729], [0.086, 10.931, 0.682], [1.434, 1.113, 1.141], [0.111, 8.158, 7.696], [3.729, 10.831, 7.465], [0.271, 0.547, 10.707], [11.019, 11.968, 8.254], [0.453, 10.445, 3.363], [2.536, 11.227, 11.672], [8.828, 0.037, 3.88]], "Si": [[1.089, 12.11, 12.134], [2.897, 6.07, 5.422], [2.95, 6.148, 1.666], [11.333, 7.012, 1.237], [1.984, 1.086, 4.36], [0.58, 2.255, 10.323], [6.559, 11.499, 1.235], [11.856, 0.686, 7.031], [6.137, 6.187, 7.373], [2.177, 10.041, 10.453], [8.699, 12.107, 2.111], [3.566, 4.842, 10.263], [3.187, 7.585, 7.148], [4.228, 6.445, 3.597], [9.423, 9.56, 10.088], [6.258, 10.136, 3.152], [0.786, 7.008, 4.624], [6.772, 10.398, 9.046], [8.326, 9.371, 5.974], [4.529, 0.372, 1.751], [6.428, 8.688, 7.283], [7.572, 11.343, 4.766], [3.383, 10.546, 0.93], [2.98, 2.548, 10.735], [10.545, 8.114, 7.632], [6.323, 2.885, 8.668], [7.65, 5.683, 10.814], [10.674, 6.564, 4.937], [11.637, 5.929, 11.344], [8.854, 7.864, 4.333], [2.952, 2.027, 0.883], [3.196, 3.346, 7.567], [5.05, 11.931, 7.875], [7.871, 4.791, 6.365], [2.008, 11.108, 7.556], [1.945, 4.102, 1.477], [7.51, 5.913, 4.247], [4.637, 4.589, 6.266], [5.832, 5.058, 9.403], [6.403, 2.95, 6.305], [1.658, 2.027, 6.47], [5.012, 8.434, 0.281], [11.896, 3.75, 2.157], [0.522, 1.61, 2.566], [7.973, 4.64, 2.319], [4.335, 1.745, 8.996], [0.165, 3.828, 12.031], [1.339, 7.293, 10.807], [4.041, 10.012, 4.145], [1.703, 4.867, 8.6], [0.679, 11.338, 4.866], [10.239, 5.4, 2.759], [9.948, 5.163, 7.715], [11.47, 11.135, 2.175], [7.788, 8.508, 2.427], [9.715, 6.346, 9.813], [10.379, 0.745, 4.274], [5.928, 0.64, 5.746], [4.179, 0.24, 4.108], [11.799, 9.604, 11.858], [6.723, 9.922, 11.484], [1.13, 8.575, 6.316], [11.947, 11.442, 9.611], [9.252, 9.37, 0.918], [3.46, 6.729, 11.671], [1.359, 7.187, 8.49], [11.904, 3.481, 8.309], [1.969, 9.682, 2.703], [6.535, 6.691, 1.844], [9.592, 11.098, 7.732], [4.325, 9.471, 6.471], [1.209, 7.488, 2.392]]}}, "run_times": ["melt and quenches on learned NEPs in LAMMPS, and an anneal on PET-MAD-S 1.6, 6 runs (103 to 109 atoms): 4,267 to 8,671 s each on 4 vCPUs (AMD EPYC).", "r²SCAN+rVV10 relaxation in VASP, 6 runs (103 to 109 atoms): 268 to 1,037 s each on 16 vCPUs (AMD EPYC, Intel Xeon).", "r²SCAN response to a field in VASP, with no result: 79 s on 16 vCPUs (AMD EPYC).", "r²SCAN+rVV10 elastic constants in VASP, 6 runs (103 to 109 atoms): 973 to 2,588 s each on 16 vCPUs (AMD EPYC, Intel Xeon).", "HSE06 levels in VASP, 4 runs (103 to 109 atoms): 141 to 936 s each on 16 vCPUs (AMD EPYC).", "r²SCAN optical spectrum in VASP, 4 runs (103 to 109 atoms): 513 to 874 s each on 16 vCPUs (AMD EPYC).", "r²SCAN response to a field in VASP, 3 runs (103 to 109 atoms): 1,529 to 2,649 s each on 16 vCPUs (AMD EPYC).", "r²SCAN response to a field in VASP (again, by damped steps, as the Born charges had missed their sum rule), 2 runs (103 to 104 atoms): 4,232 to 7,458 s each on 16 vCPUs (AMD EPYC).", "r²SCAN+rVV10 force constants in VASP, 3 runs (103 to 109 atoms): 888 to 1,302 s each on 16 vCPUs (AMD EPYC)."]}